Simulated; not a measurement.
{"formula": "Ni3Co3Se8", "space_group": "R-3m", "property": "relaxed structure and formation energy", "method": {"name": "r²SCAN", "program": "dft", "known_error": "On compounds other than oxides and halides in our tests, it missed measured formation enthalpies by 0.06 eV per atom and volumes by 1.6% on average. Its competing phases and elements may have used any of our builds. Put on one zero, their energies agreed within 0.13 meV per atom in nine of ten, but about one magnetic run in fifty ended in another state."}, "notes": ["A learned potential took the relaxation's first steps, and DFT finished it. No distortion of lower symmetry was looked for, except any that an order of spins or orbitals brings, so the crystal may be unstable against one.", "The hull is built from a list of measured and predicted phases of these elements, in the same method. Most of those were relaxed by a learned potential and then loosely by DFT, which in a few left the potential's cell as it was.", "In our tests the cohesive energies of 22 transition metals missed by 0.4 eV per atom on average, and a compound carries its elements' errors in proportion.", "The states at the Fermi level are averaged over about 0.1 eV.", "A label such as Ni1 counts that element's sites, in the structure's order.", "The formation energy is relative to ferromagnetic fcc Ni, ferromagnetic fcc Co (lower in r²SCAN than its usual form) and trigonal Se.", "Our list of phases has no other structure of this formula, so none was compared."], "structure": {"cell": {"a": 6.944, "c": 17.152}, "sites": [["Ni", "3a", 0, 0, 0], ["Ni", "6c", 0, 0, 0.3744], ["Co", "9d", 0.5, 0, 0.5], ["Se", "6c", 0, 0, 0.2406], ["Se", "18h", 0.1556, 0.8444, 0.0876]], "relaxed_in": "r²SCAN", "before_relaxation": {"source": "a calculated one from the Alexandria database", "space_group": "R-3m", "cell": {"a": 6.994, "c": 17.273}, "sites": [["Ni", "3a", 0, 0, 0], ["Ni", "6c", 0, 0, 0.3744], ["Co", "9d", 0.5, 0, 0.5], ["Se", "6c", 0, 0, 0.2401], ["Se", "18h", 0.1551, 0.8449, 0.0879]]}}, "values": {"formation_energy_eV_per_atom": -0.373, "energy_above_hull_meV_per_atom": 0, "cohesive_energy_eV_per_atom": 3.83, "band_gap_eV": 0.0, "states_at_fermi_level_per_eV_per_atom": 0.48, "unenhanced_sommerfeld_coefficient_mJ_per_K2_per_mol_of_atoms": 1.13, "density_g_per_cm3": 6.85, "volume_Å3_per_atom": 17.05, "magnetic_order": "none", "dimensions_of_bonding": 3, "is_polar": false, "nearest_neighbours_Å": {"Ni–Se": 2.28, "Co–Se": 2.37}, "neighbours": {"Ni1": "6 Se at 2.40 Å [NiSe₆ octahedron, angles 85 to 95°]", "Ni2": "4 Se (3 at 2.28 and 1 at 2.29 Å) [NiSe₄ tetrahedron]", "Co": "6 Se at 2.37 Å [CoSe₆ octahedron, angles 86 to 94°]", "Se1": "1 Ni at 2.29 Å and 3 Co at 2.37 Å", "Se2": "2 Ni at 2.28 and 2.40 Å and 2 Co at 2.37 Å"}, "shortest_distances_of_other_pairs_Å": {"Co–Co": 3.47, "Ni–Co": 3.49}, "lowest_mixture_of_other_formulas": [{"formula": "NiCo2Se4", "space_group": "Fd-3m", "share_of_atoms": 0.5, "formation_energy_eV_per_atom": -0.364, "structure_is_by_analogy": true}, {"formula": "Ni2CoSe4", "space_group": "Imma", "share_of_atoms": 0.5, "formation_energy_eV_per_atom": -0.376, "structure_is_by_analogy": true}], "energy_above_that_mixture_meV_per_atom": -3}, "notes_on_the_results": {"notes": ["Through its 6 Se, Ni1 shares edges with 6 Co, and corners with 6 Ni (Ni–Se–Ni 121°). Through its 4 Se, Ni2 shares corners with 3 Ni (Ni–Se–Ni 121°) and 9 Co. Through its 6 Se, Co shares edges with 2 Ni and 4 Co, and corners with 6 Ni.", "The relaxed crystal is itself among the listed phases, one from Alexandria.", "No lower state came from starting with parallel or opposed spins."]}, "run_times": {"relaxation_and_ground_state": ["The learned potential PET-OMat, first guess at the structure, which DFT may not use (14 atoms): 7 s on 4 vCPUs (AMD EPYC).", "r²SCAN single point, 3 runs (14 atoms): from 14 s (6×6×6 k-mesh, light settings) to 18 s (7×7×7 k-mesh) on 4 vCPUs (AMD EPYC), summing to 49 s.", "r²SCAN single point, 20 runs (spin-polarised, light settings): from 11 s (14 atoms, 6×6×6 k-mesh) to 73 s (28 atoms, 108 k-points) on 16 vCPUs, summing to 9.6 min.", "r²SCAN relaxation (14 atoms, 196 k-points, 5 steps): 14 s on 16 vCPUs (AMD EPYC).", "r²SCAN single point, 2 runs (spin-polarised, light settings): 44 s (28 atoms, 108 k-points) and 2.1 min (14 atoms, 6×6×6 k-mesh) on 16 vCPUs (AMD EPYC).", "r²SCAN single point with band energies (14 atoms, 6×6×6 k-mesh, bands at 111 k-points): 19 s on 16 vCPUs (AMD EPYC).", "Together these used 3.5 vCPU-hours."]}}